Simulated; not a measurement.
{"formula": "La2MgPd4Si3", "space_group": "P-4m2", "property": "optical response and colour of a metal", "method": {"name": "r²SCAN", "program": "dft", "known_error": "In our tests on 21 metals, its reflectance near 633 nm missed the measured one by 4 percentage points in the median, but by 19 to 28 in copper, TiN and AuAl₂, and in an earlier test by 38 in VN."}, "notes": ["The spectrum is that of independent particles, without local fields or spin–orbit coupling. The free electrons' damping isn't calculated, but taken as 0.1 eV. The transitions between bands are smeared by 0.1 eV, and their lifetimes, which would smooth peaks and dips, are left out.", "A reflectance is a flat surface's at normal incidence, and the colour is that of its mirror reflection in daylight. They and ε are means over polarisations. The film is free-standing and has that mean ε, and the sunlight is AM1.5G. The sphere is far smaller than the wavelength, and a value for a range is a mean over photon energy. The dip is the lowest clear local minimum from 390 to 750 nm, and its place is only rough.", "r²SCAN misplaces the f levels of La, so the transitions from or to them are unreliable.", "The lowest plasmon is taken as the first energy at which ε₁ rises through zero with an ε₂ under 2, or under 5 if that zero is sharp. The strongest peak of energy loss can lie far higher. Over 8 eV ε₁ often grazes zero, so the plasmon can be many eV wide, and another zero could have counted. Its energy hasn't been tested against measurement."], "values": {"unscreened_plasma_energy_of_free_electrons_eV": 3.83, "least_unscreened_plasma_energy_over_polarisations_eV": 2.51, "polarisation_of_plasmon_and_onset": "across c", "lowest_plasmon_eV": 13.61, "interband_onset_eV": null, "reflectance_percent": {"450 nm": 44, "550 nm": 46, "633 nm": 50, "650 nm": 50}, "permittivity_at_633_nm": {"ε1": -1.9, "ε2": 12}, "dip_in_reflectance": {"wavelength_nm": 400, "reflectance_percent": 31}, "interband_ε2": {"0.5 eV": 86, "0.75 eV": 55, "1 eV": 25, "1.25 eV": 19, "1.5 eV": 15, "2 eV": 12, "3 eV": 6.7, "5 eV": 6.3}, "plasmonic_quality_−ε1/ε2_at_633_nm": 0.16, "colour_CIELAB": {"L*": 75, "a*": -1, "b*": 5, "C*": 5}, "sunlight_absorbed_by_an_opaque_piece_percent": 42, "daylight_through_a_10_nm_film_percent": 36, "width_of_hyperbolic_range_eV": 0.0, "absorption_of_a_small_sphere_in_water_um2_per_um3": {"400 to 700 nm": 25, "700 to 1350 nm": 7.5}, "mean_interband_ε2_from_800_to_2500_nm": 36}, "structure": {"cell": {"a": 4.3, "c": 10.227}, "sites": [["La", "2g", 0, 0.5, 0.2554], ["Mg", "1a", 0, 0, 0], ["Pd", "1c", 0.5, 0.5, 0.5], ["Pd", "1d", 0, 0, 0.5], ["Pd", "2g", 0, 0.5, 0.8636], ["Si", "1b", 0.5, 0.5, 0], ["Si", "2g", 0, 0.5, 0.6246]], "relaxed_in": "r²SCAN", "starting_structure": "a calculated one from the Alexandria database"}, "ground_state": {"method": "r²SCAN", "program": "dft", "energy_above_hull_meV_per_atom": 32, "magnetic_order": "none"}, "notes_on_the_results": {"notes": ["The free electrons' plasma energy is 3.83 eV (4.3 across c and 2.5 along c). The plasmon is given for light polarised across c, where the crystal conducts best. That polarisation's ε₁ first rises through zero at 1.87 eV, but with an ε₂ of 12 that is too damped to count as a plasmon. The lowest zero that is sharp, or has little loss, is the plasmon at 13.61 eV.", "Up to 8 eV, the mean ε₂ of the transitions between bands has a local peak of 9.9 at 3.6 eV. For light polarised across c, the ε₂ of the transitions between bands is already over 1 at 0.3 eV, the lowest energy that is looked at, so no onset is given. A clear window, in which it stays under 1 just above the plasmon, is looked for only where the plasmon lies under 5 eV.", "At 633 nm, by axis, ε is 0.41 + 13i across c and −6.6 + 11i along c. Depending on the polarisation, it reflects 45% across c and 59% along c, a contrast of 14 points.", "Between 0.5 and 5 eV, a small sphere of it in water absorbs with its most prominent peak at 2.96 eV, where its cross-section for each volume is 37 μm² per μm³ and ε is −0.38 + 6.9i for the polarisation that absorbs most. By 5 eV that cross-section has risen further, to 65. The sphere's plasmon needs ε₁ near −3.5 and a small ε₂.", "From 5.17 eV to 6.41 eV, ε₁ is negative for one polarisation and positive for another, and that is the widest of several such stretches. But to count as hyperbolic it has to be larger in size than ε₂ in both, and no such range is 0.05 eV wide. Within that stretch it comes nearest at 5.74 eV, where ε is 1.4 + 6.1i across c and −1.5 + 6.9i along c."]}, "run_times": {"this_property": ["r²SCAN single point with independent-particle optics (10 atoms, 294 k-points, 147-point k-mesh for the optics, 161 bands, k·p interpolation between the k-points): 94 s on 4 vCPUs (AMD EPYC)."]}}